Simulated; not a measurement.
{"formula": "Ca10Bi3Sb3", "space_group": "P-62m", "property": "electron–phonon coupling and superconductivity", "method": {"name": "An attempt at harmonic phonons and their coupling to the electrons by linear response in r²SCAN, without spin–orbit coupling, and then at the isotropic Eliashberg equations, with an assumed μ* of 0.13, the conventional value (arXiv:cond-mat/9604124), which we take at the phonons' root mean square energy", "program": "dft", "known_error": "In our tests on 39 superconductors it gave 0.3 to 5.5 times the measured transition temperature, and typically 1.3 times, on 20 its λ was typically 1.5 times the value inferred from experiment, and a few metals that hardly superconduct, or don't, got transitions of up to 12 K."}, "notes": ["The second relaxation and the linear response have no dispersion forces."], "caution": "Some of these results are doubtful; see the notes after them.", "structure": {"cell": {"a": 9.084, "c": 6.997}, "sites": [["Ca", "3f", 0.2505, 0, 0], ["Ca", "3g", 0.7488, 0, 0.5], ["Ca", "4h", "1/3", "2/3", 0.2528], ["Bi", "3f", 0.6104, 0, 0], ["Sb", "3g", 0.3887, 0, 0.5]], "relaxed_in": "r²SCAN+rVV10", "starting_structure": "a calculated one from the Alexandria database"}, "values": {"electron_phonon_coupling_lambda": null, "superconducting_temperature_K": null}, "ground_state": {"method": "r²SCAN+rVV10", "program": "dft", "energy_above_hull_meV_per_atom": 12, "magnetic_order": "ferromagnetic", "kind_of_order_is_decided_in_this_method": false}, "notes_on_the_results": {"notes": ["No value is given. The ground state has moments, which a run in PBEsol didn't keep, and this calculation is of the crystal without them.", "It is a semimetal or a poor metal, with a plasma energy of 0.9 eV in r²SCAN, whose few carriers depend too much on the functional and the mesh. The run for the linear response has 4.4 times as many states at the Fermi level as the ground state's, so its coupling could be that of another state. Relaxed again, its volume is 1.8% larger. The run's numbers follow all the same. They may be far off.", "The DFT code relaxed the crystal again in r²SCAN, where its volume is 1.8% larger. Linear response gave its harmonic phonons and their coupling to the electrons, on a mesh that stands for a supercell 14 Å wide. The electrons' smearing of 0.4 eV, with which the phonons were calculated, can hide a weak charge-density wave. For the sums over the Fermi surface, the phonons and their coupling were interpolated onto a much denser mesh.", "Coupling: λ = 0.71, with 0.43 states per eV per atom at r²SCAN's Fermi level. The density of states is averaged over much less than 0.1 eV, and a mean over that range differs from it. The phonons that couple have a logarithmic mean of 6.8 meV and a root mean square of 9.0 meV, so λ⟨ω²⟩ = 58 meV². That product goes inversely as the mass of the atoms that move, so it weighs light atoms most, and compares the strength of scattering only between crystals of like masses. The highest phonon is 29.6 meV.", "Phonons under 6.9 meV give half of λ. By wavevector, the 22% of the zone that couples most strongly gives half. The three lowest of the 48 branches give 38%. By the atoms that move, Ca gives 0.39, Bi gives 0.19 and Sb gives 0.14.", "Transition: the isotropic Eliashberg equations give 2.0 K with an assumed repulsion of μ* = 0.13 at the phonons' root mean square energy, 2.7 K with 0.10 and 1.4 K with 0.16. McMillan's formula gives 2.2 K, and Allen and Dynes's 2.3 K.", "The anisotropic equations, which let the gap vary over the Fermi surface as it can in a clean crystal, and follow the density of states away from the Fermi level, give 2.0 K. At a quarter of that temperature, the middle 90% of the states at the Fermi level have gaps of 0.26 to 0.35 meV, a spread of 30% of their mean.", "The coupling makes the electrons 1 + λ = 1.71 times as heavy, and with that their heat capacity over the temperature is γ = 27.49 mJ/(mol K²) per formula unit. The bands alone give a plasma energy of E = 0.9 eV and a Fermi speed of v = 0.15 × 10⁶ m/s, in the mean over directions. Without defects, the London penetration depth is then ħc√(1 + λ)/E = 286 nm. Mitrović's fit gives a superconducting gap of Δ = 0.311 meV for the isotropic transition, and so a coherence length of ħv/(πΔ(1 + λ)) = 60.1 nm.", "With an eighth of the points on the mesh for the Fermi surface, λ comes out 8% lower, and the transition 0.4 K lower. That is usually mostly the coarser mesh's own error, and no error bar. The full mesh's density of states is within 3% of the converged one. The phonons' own mesh wasn't refined.", "The Fermi level lies on a narrow peak, where the density of states is 43% above its mean over about 0.2 eV either way. The smeared phonons don't feel that peak, and scattering would wash it out, so λ may be too high. Spin–orbit coupling is left out, which may matter with Bi.", "The remaining notes are on the crystal's structure and ground state.", "The magnetic order is undecided, since a rougher run with opposed spins, which are slight within the atomic spheres, ended near or below parallel spins and wasn't followed up. DFT often gives a metal weak moments that the real one lacks, so this one's may not be real.", "The ground state's bands, in r²SCAN+rVV10, touch or overlap only slightly, and that functional can close a real gap."]}, "run_times": {"this_property": ["r²SCAN single point (16 atoms, 36 k-points): 9 s on 4 vCPUs (AMD EPYC).", "r²SCAN single point (16 atoms, 252 k-points): 16 s on 16 vCPUs (Intel Xeon).", "r²SCAN relaxation (16 atoms, 96 k-points, 5 steps): 14 s on 16 vCPUs (Intel Xeon).", "r²SCAN DFPT electron–phonon coupling with its ground state, Boltzmann resistivity and Eliashberg equations (16 atoms, 4×4×4 k-mesh, 2×2×2 q-mesh, 12×12×12 fine k- and q-mesh): 31 min on 60 vCPUs (Intel Xeon).", "Together these used 31 vCPU-hours."]}}